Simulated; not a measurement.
{"formula": "ZrSi", "space_group": "Pnma", "property": "band gap", "method": {"name": "HSE06, without phonons or spin–orbit coupling", "program": "dft", "known_error": "In our tests HSE06 closed several narrow gaps, of up to 0.3 eV, and an optical one of 0.75 eV. A zero can also be false where the real crystal has a lower symmetry."}, "notes": ["The remaining notes are on the crystal's structure and ground state.", "A crystal with this formula and space group has been made, but this one began from another, predicted structure, and needn't have the same arrangement of atoms."], "structure": {"cell": {"a": 14.063, "b": 3.773, "c": 5.32}, "sites": [["Zr", "4c", 0.0373, 0.25, 0.2471], ["Zr", "4c", 0.2868, 0.25, 0.5024], ["Si", "4c", 0.1041, 0.25, 0.7615], ["Si", "4c", 0.3548, 0.25, 0.9894]], "relaxed_in": "r²SCAN", "starting_structure": "a calculated one from the Open Quantum Materials Database"}, "values": {"band_gap_eV": 0.0}, "measured": ["Measured on ZrSi (B27, Pnma): band gap 0 eV (metallic, no gap).", "Measured on ZrSi (phase not stated): band gap 0 eV (metallic, no gap)."], "ground_state": {"method": "r²SCAN", "program": "dft", "energy_above_hull_meV_per_atom": 0, "band_gap_eV": 0.0, "magnetic_order": "none"}, "run_times": {"this_property": ["HSE06 single point with band energies (16 atoms, 64 k-points, bands at 11 k-points): 5.1 min on 16 vCPUs (AMD EPYC)."]}}